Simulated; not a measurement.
{"formula": "BaZrO3", "space_group": "I4/mcm", "property": "point defect", "of": {"defect": "Zr on Ba's site"}, "method": {"name": "DD-RSH-CAM supercell at one k-point, with the atoms held where r²SCAN left them after a search in PBEsol, and corrected for its size", "program": "VASP 6.6.1, with our DFT code for the band gap and the permittivities, and pydefect 0.10.1 for the correction", "known_error": "This sort of defect wasn't checked systematically, but donors' levels deeper than 0.1 eV were 0.4 eV from measured ones on average, and anion vacancies' 0.2 eV."}, "notes": ["Charges from +2 to 0 were calculated, in a supercell of 60 atoms whose images lie 10.3 Å apart. There, at one mean-value k-point, away from Γ, VASP relaxed ten defect structures with PBEsol, and then, with r²SCAN, the best at each charge that the defect held. A relaxation stops, often at its first step in the second functional, once it is predicted to gain under 4 meV more in the first or 8 meV in the second, and that gain is counted. One that runs out of steps may have up to 50 meV left. The size correction (after Kumagai and Oba) uses a static permittivity of 53.", "VASP then ran DD-RSH-CAM on four of the defect's structures and on the perfect cell, with the atoms held. Those are the states that were stable in r²SCAN or might become so, and the hybrid hasn't tested any other charge. The valence-band top is the perfect cell's highest level, moved by r²SCAN's step from its k-point to the true top, and the gap of 5.8 eV is DD-RSH-CAM's by our DFT code. DD-RSH-CAM's share of exact exchange falls from 100% at short range to 22% at long range, which is the inverse of the crystal's electronic permittivity, and is half way between at 0.3 Å. Where a band edge is made of d levels whose shell isn't full, DD-RSH-CAM's gap can be far too wide: by 1 to 3 eV in the monoxides from MnO to NiO (Liu et al., 2020, J. Phys.: Condens. Matter 32, 015502). In our tests it is 0.7 eV too wide in TiO₂, whose shell is empty, and in LiCoO₂, whose cobalt has no moment, it is 6.5 eV where HSE06 gives 4.2.", "Each charge's spin was chosen in PBEsol, at a k-point that splits degenerate levels, so a higher one may be the true one. Places off the site weren't searched at a charge of +2, and so small an ion may lie lower at one. Only the nearest neighbours are listed, so longer bonds may be left out.", "The remaining notes are on the crystal's structure and ground state.", "The gap in r²SCAN is typically 20 to 30% too narrow, by our tests."], "caution": "Some of these results are doubtful; see the notes after them.", "values": {"host_band_gap_eV": 5.82, "stable_charges": [2, 1, 0], "further_charges_may_be_stable": true, "transition_levels": [{"charges": "+2/+1", "above_valence_band_eV": 4.66, "below_conduction_band_eV": 1.17}, {"charges": "+1/0", "above_valence_band_eV": 5.29, "below_conduction_band_eV": 0.54}]}, "structure": {"cell": {"a": 5.946, "c": 8.412}, "sites": [["Ba", "4b", 0, 0.5, 0.25], ["Zr", "4c", 0, 0, 0], ["O", "4a", 0, 0, 0.25], ["O", "8h", 0.2429, 0.7429, 0]], "relaxed_in": "r²SCAN", "starting_structure": "a calculated one from the Materials Project"}, "ground_state": {"method": "r²SCAN", "program": "our DFT code", "energy_above_hull_meV_per_atom": 0, "magnetic_order": "none"}, "notes_on_the_results": {"notes": ["As the Fermi level rises through the gap, the defect's charge goes from +2 to +1, then 0. (+2/+1) lies 4.66 eV above the valence-band top and 1.17 eV below the conduction-band bottom. (+1/0) lies 5.29 eV above the valence-band top and 0.54 eV below the conduction-band bottom. No negative state was found to be stable in the gap.", "Counting from the valence-band top, the study from r²SCAN's energies, in HSE06's gap of 4.7 eV, has (+2/+1) at 3.68 eV; (+1/0) not settled. That puts (+2/+1) 1.02 eV below HSE06's conduction-band bottom. That study's energy at a charge of +1 isn't plain r²SCAN's, whose self-interaction tends to spread a carrier. The trapped electron's energy is taken from its orbital, as calculated in the same structure without that carrier. Not all of that study's levels are settled.", "At a charge of +2, it has 6 O at 2.04 to 2.26 Å, where Ba had 12 O at 2.93 to 3.02 Å (of which 6 O are now 3.56 to 3.87 Å away), and lies 0.9 Å off the site. At a charge of +1, with one unpaired electron and 91% of the atoms' spin on one Zr, it has 6 O at 2.16 to 2.49 Å, where Ba had 12 O at 2.93 to 3.02 Å (of which 6 O are now 3.46 to 3.84 Å away), and lies 0.9 Å off the site. At a charge of 0, with two unpaired electrons and 79% of the atoms' spin on one Zr, it has 6 O at 2.25 to 2.57 Å, where Ba had 12 O at 2.93 to 3.02 Å (of which 6 O are now 3.51 to 3.87 Å away), and lies 1.0 Å off the site.", "At a charge of +2, DD-RSH-CAM leaves a force of 0.9 eV/Å, net of any in the perfect cell, on an atom, so that state might gain up to some tenths of an eV by relaxing. With self-interaction taken out, the study in r²SCAN traps an electron 1.02 eV from the conduction-band bottom, at a charge of +1. Methods can differ by half an eV or more on such a carrier, even on one structure.", "Where Zr has a partly filled d or f shell, its levels are less sure, since its structures and spins are r²SCAN's, and a hybrid too can misplace such a shell. No run was made at a negative charge, since the search stops where PBEsol shows no level of the defect's own for more electrons, so such a state isn't ruled out."]}, "run_times": {"this_property": ["Our DFT code, r²SCAN DFPT permittivity and Born charges with their ground state (10 atoms, 75 k-points, further k-points of its own for the field's response): 11 s on 4 vCPUs (AMD EPYC).", "Our DFT code, RPA@r²SCAN dielectric matrix at one q-point with its ground state (10 atoms, 4 k-points, 1,334 empty bands, 150 eV screening cutoff): 26 s on 16 vCPUs (AMD EPYC).", "Our DFT code, DD-RSH-CAM single point (10 atoms, 75 k-points): 21 s on 16 vCPUs (AMD EPYC).", "Our DFT code, r²SCAN single point, 2 runs (10 atoms): 7 s (75 k-points) and 11 s (245 k-points) on 4 vCPUs (AMD EPYC).", "Our DFT code, HSE06 single point (10 atoms, 75 k-points): 12 s on 16 vCPUs (AMD EPYC).", "Our DFT code, r²SCAN single point with band energies (10 atoms, 5×5×5 k-mesh, bands at 4 k-points): 5 s on 4 vCPUs (AMD EPYC).", "Our DFT code, r²SCAN DFPT Γ-point phonons, permittivity and Born charges with their ground state (10 atoms, 75 k-points, further k-points of its own for the field's response): 11 s on 16 vCPUs (AMD EPYC).", "pydefect, finite-size charge corrections, 13 runs: 1 to 4 s each on 4 vCPUs, summing to 36 s.", "Its runs, timed or not, include those on the perfect crystal, and the semilocal search for the defect's structures."]}}